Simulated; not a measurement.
{"title": "Selective deposition: MoO₂Cl₂ [dichlorodioxomolybdenum] on a layer of the inhibitor SiMe₂(NMe₂)₂ [bis(dimethylamino)dimethylsilane] on amorphous Ta₂O₅ with 4.7 OH per nm²", "layer": {"each_molecule_binds_by": "SiMe₂(NMe₂)₂ + H* → SiC₄H₁₂N* + C₂H₇N", "molecules_in_the_full_cell": 4, "molecules_per_nm2": 3.1, "note": "The layer is taken as given here, whether or not it would form and last at a process's temperature."}, "notation": "A star marks what is bound to the surface, and an inhibitor's group is written as its formula in square brackets.", "series": [{"series": "Selective deposition: MoO₂Cl₂ [dichlorodioxomolybdenum] on a layer of SiMe₂(NMe₂)₂ [bis(dimethylamino)dimethylsilane] on each surface", "what_changes": "the surface"}, {"series": "Selective deposition: each precursor on a layer of SiMe₂(NMe₂)₂ [bis(dimethylamino)dimethylsilane] on amorphous Ta₂O₅ with 4.7 OH per nm²", "what_changes": "the precursor"}, {"series": "Selective deposition: MoO₂Cl₂ [dichlorodioxomolybdenum] on a layer of each inhibitor on amorphous Ta₂O₅ with 4.7 OH per nm²", "what_changes": "the inhibitor"}], "method": {"slab": "The slab was cut from a glass that the learned potential PET-MAD-S 1.6 quenched from the melt, and that r²SCAN+rVV10 relaxed to zero stress. Its lower part is held, and carries three split water molecules. That potential placed the water, and annealed the slab, and r²SCAN+rVV10 then chose among several forms. Learned potentials proposed the layer's packing. For this record DFT relaxed all but the 49 held atoms of the slab's 170 (Ta₂₄Si₄C₁₆H₅₆N₄O₆₆), in a periodic cell of 11.13 by 11.42 Å at 92° (1.27 nm²) that is 32.5 Å high. Those atoms and that height are the full layer's.", "dft": "Plane-wave PAW DFT, with a cutoff of 540 eV (around which the plane waves fade out), the Γ point alone, Gaussian smearing of 0.01 eV and a dipole correction. Each gas is one molecule in a box, at the same cutoff. Structures were converged on r²SCAN+rVV10's own forces, to 0.05 eV/Å, or at worst 0.1, unless a doubt says otherwise, by our optimiser, in which a learned potential only chooses the next point. Each energy is then a single point with a search for lower electronic states, magnetic ones included. The values in HSE06-D3(BJ), optB88-vdW and rev-vdW-DF2 are such single points on r²SCAN+rVV10's structures, and not those methods' own minima or saddles.", "search": "The structures were proposed by the potential PET-MAD (PET-MAD-S 1.6, learned from r²SCAN without spin), with D3(BJ) added. For binding, the whole precursor was dropped on the layer from up to 32 starts, and the lowest were briefly annealed with the layer. A reaction's own start counts as bound too, unless the potential's way in to it has a hump that would hinder it. A lower start behind such a hump is noted, or listed as a reaction if it binds by over 1.8 eV. Each search's energies count from the lowest, in DFT, of a few forms of the layer alone, among them any lower one that it had itself made. These reactions were searched, unless a note says otherwise: the sort that is fastest on the clean face and up to two others, at the roomiest places that the layer leaves, and the likeliest of a few sorts of attack on the inhibitor. For each, the precursor was lowered into the layer from up to 32 starts, held with its bonds half made, and annealed. The lowest structures were climbed to saddles, or scanned along those bonds. Where the top was low, the precursor was also drawn back out by stages, to look for a higher point on its way in. DFT then converged the best path's top and its products, but didn't follow the path between them. A saddle has a negative curvature in DFT along the reacting bonds, and may have soft unstable motions besides. Where none was reached, the top is a structure that springs held, without the springs' energy, which can lie above or below the true saddle. Where the way in has a top too, the values are for the one whose free energy at 500 K is estimated to be higher, and each rate takes whichever is higher by its own method and temperature. A second learned potential also annealed some of the best structures, and its structure is used where DFT found that clearly lower. A lower pose or path, or another reaction altogether, may exist.", "states": "All of these are r²SCAN+rVV10's, unless a key names another method. An atom's number is its place in the cell, and a bonded neighbour is any atom within about 1.3 times the sum of the covalent radii, which at a saddle can be a mere contact. Energies count from the surface before the step, with any arriving gas far away. A slab's gap and edges are those of the whole thin slab at its k-points, surface states and underside included, so they aren't the material's own. The dipole is the whole cell's, and is positive where its positive end is on top. The room above a site is the mean distance to the inhibitors' nearest heavy atom from points 1.5, 3 and 4.5 Å above it, each counted up to 6 Å. Positions are those of the precursor and the atoms that hold it, with the vacuum along +z.", "rates": "Rates are by transition-state theory, from each named method's energies on r²SCAN+rVV10's structures, with a value for each temperature. The spread is the range of the methods' logarithms. rev-vdW-DF2 and optB88-vdW are close kin, so their agreement shows little. Gases are ideal, with their translation, rigid rotation, symmetry number and spin. Calculated vibrations are r²SCAN+rVV10's harmonic ones, of the whole molecule and of the surface's light atoms that it engages. A small imaginary one counts as real, and any under 50 cm⁻¹ is raised to that. Vibrations from the clean face are r²SCAN+rVV10's harmonic ones for the same sort of state without the inhibitor, so they leave out any entropy that crowding takes. Estimated vibrations come from a rule of ours, which turns a gas's rigid motions into soft vibrations and is fitted to calculated ones, so their prefactors are only typical ones. On 919 calculated states, most of them outside that fit, it misses the free energy's thermal part by 12% on average (about 13-fold in a rate at 280 °C), and by far more with bulky ligands, so it's shifted to match a like calculated state where there is one. Every site is taken to cover 0.2 nm², to match the calculated one, to ignore its neighbours and to trap each molecule that strikes it while it's empty. Desorption follows from that by detailed balance. “At once” marks a constant over kT/h, about 10¹³ s⁻¹, where this theory fails and no spread is given. A reaction's rate is how fast an unreacted site is converted for good, if that were its only reaction. A product can fall back until its by-product leaves, or until a further step uses it up, which is assumed to take a second. Only the time that a site spends unreacted is counted, so a rate can exceed that step's. The rate includes the wait for a molecule, so it can't exceed the collisions, and methods that all reach that limit may still differ on the barrier. Tunnelling, other conformers and a weakly bound molecule's free gliding are left out, so the spread isn't the whole error. These are single steps on an ideal face, and not rates of growth."}, "known_errors": ["This method's transition states missed our check against measurements: r²SCAN+rVV10 put 18 of 19, mostly of small molecules on silicon and metals, lower against the gas than experiments do, and was off by 0.38 eV on average (76% of their mean size, or 3.7 decades in a rate at 250 °C), and rev-vdW-DF2 by 0.30 eV (59%). A second check judged r²SCAN+rVV10's mean errors by pass marks that we fixed beforehand. Its measurements are mostly of small molecules, and its desorptions mostly of weakly bound ones, near 200 K. The 55 free-energy barriers to desorption from metals were 22% off, mostly too high, which passes, but is no better than guessing one value for all (rev-vdW-DF2 was 30% off, mostly too low, and misses). Without Au and Ag r²SCAN+rVV10's error is 32%, which would miss. The 31 on bare oxides and graphite were 18% off, which passes (rev-vdW-DF2 was 29% off, and misses). The 20 prefactors of desorption were 1.5 decades off, mostly too high, which only just passes, but is no better than guessing one value for all. The 16 free-energy barriers to a first reaction on metals were 26% off, mostly too low, which misses (rev-vdW-DF2 was 26% off, mostly too low, and misses). The 14 free-energy barriers to a layer's decomposition on metals were 51% off, mostly too high, which misses, and is no better than guessing one value for all (rev-vdW-DF2 was 50% off, and misses). The worst was four times too high, in a perfect layer that left its fragments no free site, and 3 more layers gave no value. The 10 chances that a precursor reacts at a collision were 4.2 decades off, too high in 8, which misses, and is no better than guessing one value for all (rev-vdW-DF2 was 4.0 decades off, too high in 8, and misses). About half of those references are our estimates from the dose that saturates a face, whereas the calculation is for its best site. The 12 chances that H₂ or CH₄ reacts at a collision with a metal were 1.6 decades off, too high in 12, which passes (rev-vdW-DF2 was 1.0 decades off, too high in 10, and passes). The 43 full layers' densities were 27% off, which misses. On metals the outcome was right for 42 of 43 molecules that react on heating, and 18 of 27 that leave whole, which misses. Another 5 of its slowest cases hadn't ended. No rate was checked for a precursor of Mo, Ru or Hf, on a native oxide, or for any precursor on a layer.", "The layer is one packing in a small periodic cell, on an ideal slab, and a missing molecule repeats in every cell. A real layer has a range of gaps, and boundaries and dirt, and can spread aside to make room. A co-reactant can also change it, as by hydrolysing a silane's remaining ligands. So these numbers don't say whether a real film grows. No barrier in a layer has been checked against a measurement.", "Forty cases on layers were searched again, from another seed and with twice the effort. In r²SCAN+rVV10, 76 bound states moved by 0.06 eV on average (5% of the binding), and three were lower by 0.2 to 0.9 eV. 126 reactions' tops moved by 0.15 eV (13% of their mean distance from the gas's level): 12 were lower by 0.2 to 1.3 eV, and 14 higher by 0.2 to 1.0. So the fastest rate at 250 °C moved over a hundredfold on 17 of 75 faces. Both searches share their potentials and their rules for sites, and can miss the same path.", "Outside the rates, energies are electronic ones, extrapolated to no smearing, with no zero-point, thermal or entropy terms and no spin–orbit coupling. They hold for this slab and coverage, and the slab's size wasn't varied for this case.", "These are calculated steps on ideal slabs, and no forecast of whether or where a film grows, even where the methods agree. A rule that we built on such steps called 22 of 50 published cases of selective deposition rightly (44%), where always saying “no selectivity” gets 25.", "The Ta₂O₅ slab isn't in its lowest form. The values here count from the slab as it was prepared, unless they say otherwise."], "doubts": ["This is one patch of 1.3 nm² of one glass, whose sites differ from each other and from other patches'."], "on_the_full_layer": {"doubts": ["Some of these results are doubtful; see the notes after them."], "the_layer_alone": {"room_above_the_roomiest_site_Å": 2.5, "gap_eV": {"r²SCAN+rVV10": 2.24, "HSE06-D3(BJ)": 3.23}, "band_edges_from_the_vacuum_eV": {"r²SCAN+rVV10": {"highest_filled": -4.62, "lowest_empty": -2.38}, "HSE06-D3(BJ)": {"highest_filled": -5.25, "lowest_empty": -2.03}}, "dipole_e_Å": 0.69}, "binding": {"value": {"quantity": "adsorption energy of the whole precursor, which is negative where it binds", "eV": {"r²SCAN+rVV10": -0.93, "HSE06-D3(BJ)": -0.92, "optB88-vdW": -0.92, "rev-vdW-DF2": -0.72}, "agreement": "The slab's 4 methods with dispersion agree on the sign, and span 0.21 eV, or 23% of r²SCAN+rVV10's value."}, "held_by": "bonding of its Mo to an inhibitor's N", "shortest_distances_Å": {"its Mo to an inhibitor's N": 2.35}, "height_of_its_Mo_above_the_undisturbed_layer's_highest_heavy_atom_Å": -0.2, "bader_charge_of_the_bound_molecule_e": -0.22}, "reactions": [{"sort": "exchange of its Cl with the face's O–H", "equation": "O–H* + MoO₂Cl₂ → O–MoO₂Cl* + HCl"}, {"sort": "addition of the face's O–H to its oxo ligand", "equation": "O–H* + MoO₂Cl₂ → O–MoOCl₂(OH)*", "outcome": "Its products didn't keep their bonds as DFT relaxed them."}, {"sort": "an attack across the Si–O bond that anchors the inhibitor", "equation": "O–[C₄H₁₂NSi]* + MoO₂Cl₂ → O–MoOCl₂(O[C₄H₁₂NSi])*", "outcome": "DFT converged a saddle, which in the learned potential leads from the whole precursor to the products. On the way in between the inhibitors, the potential found no hump that lay above both its own top of the reaction and a level 1.1 eV under the gas.", "values": [{"quantity": "energy of the saddle, from the layer and the gas apart", "eV": {"r²SCAN+rVV10": 1.25, "HSE06-D3(BJ)": 1.41, "optB88-vdW": 1.3, "rev-vdW-DF2": 1.53}, "agreement": "The slab's 4 methods with dispersion agree on the sign, and span 0.28 eV, or 22% of r²SCAN+rVV10's value."}, {"quantity": "barrier, from the bound precursor to the saddle", "eV": {"r²SCAN+rVV10": 2.17, "HSE06-D3(BJ)": 2.33, "optB88-vdW": 2.23, "rev-vdW-DF2": 2.25}, "agreement": "The slab's 4 methods with dispersion span 0.16 eV, or 7% of r²SCAN+rVV10's value."}, {"quantity": "reaction energy with all the products on the surface, from the layer and the gas apart", "eV": {"r²SCAN+rVV10": -0.17, "HSE06-D3(BJ)": -0.15, "optB88-vdW": -0.11, "rev-vdW-DF2": 0.11}, "agreement": "The slab's 4 methods with dispersion disagree on the sign, and span 0.28 eV, or 165% of r²SCAN+rVV10's value."}], "notes": ["HSE06-D3(BJ)'s values are less sure, since the program warned of the reaction's top and the products on the surface (dispersion reference change)."], "states": [{"state": "the reaction's top", "energy_eV": 1.25, "lengths_Å": {"Si117–O172": 2.06, "Mo171–O94": 2.31, "Si117–O94": 1.83}, "height_of_its_Mo_above_the_undisturbed_layer's_highest_heavy_atom_Å": -1.9, "bonded_neighbours_Å": {"O94": "Si117 1.83, Ta77 2.03, Mo171 2.31", "Si117": "N127 1.76, O94 1.83, O172 2.06, C118 1.88, C122 1.92", "Mo171": "O173 1.69, O172 1.73, O94 2.31, Cl175 2.32, Cl174 2.41, N145 2.38", "O172": "Mo171 1.73, Si117 2.06"}, "bader_charges_e": {"O94": -1.41, "Si117": 3.08, "Mo171": 2.54, "O172": -0.96}, "gap_eV": {"r²SCAN+rVV10": 0.68, "HSE06-D3(BJ)": 1.53}, "dipole_e_Å": -0.13}, {"state": "the products on the surface", "energy_eV": -0.17, "lengths_Å": {"Si117–O172": 1.67, "Mo171–O94": 1.87, "Si117–O94": 3.55}, "height_of_its_Mo_above_the_undisturbed_layer's_highest_heavy_atom_Å": -2.0, "bonded_neighbours_Å": {"O94": "Mo171 1.87, Ta77 1.94", "Si117": "O172 1.67, N127 1.70, C122 1.86, C118 1.87", "Mo171": "O173 1.69, O172 1.83, O94 1.87, Cl175 2.39, Cl174 2.44, N145 2.41", "O172": "Si117 1.67, Mo171 1.83"}, "bader_charges_e": {"O94": -1.1, "Si117": 3.11, "Mo171": 2.68, "O172": -1.29}, "gap_eV": {"r²SCAN+rVV10": 0.59, "HSE06-D3(BJ)": 1.49}, "dipole_e_Å": -0.23}]}], "rates": {"celsius": [250, 400, 550], "gas_pressure_Pa": 10, "log10_collisions_with_a_site_per_second": [4.2, 4.2, 4.1], "the_whole_molecule": {"vibrations": "estimated", "entropy_of_adsorption_J_per_mol_K_at_400_C_and_1_bar": -194, "desorption": {"log10_prefactor_per_second_at_400_C": 18.1, "arrhenius_activation_energy_eV_at_400_C": {"r²SCAN+rVV10": 0.9, "rev-vdW-DF2": 0.7, "optB88-vdW": 0.9, "HSE06-D3(BJ)": 0.89}, "log10_rate_constant_per_second": {"r²SCAN+rVV10": [9.4, 11.3, 12.5], "rev-vdW-DF2": [11.3, 12.9, "at once"], "optB88-vdW": [9.4, 11.4, 12.6], "HSE06-D3(BJ)": [9.4, 11.4, 12.6], "spread": [1.9, 1.6, null]}}, "log10_share_of_sites_taken_if_it_did_not_react": {"r²SCAN+rVV10": [-5.1, -7.2, -8.4], "rev-vdW-DF2": [-7.1, -8.7, -9.7], "optB88-vdW": [-5.2, -7.2, -8.5], "HSE06-D3(BJ)": [-5.2, -7.2, -8.5], "spread": [2.0, 1.5, 1.3]}}, "reactions": [{"equation": "O–H* + MoO₂Cl₂ → O–MoO₂Cl* + HCl"}, {"equation": "O–[C₄H₁₂NSi]* + MoO₂Cl₂ → O–MoOCl₂(O[C₄H₁₂NSi])*, where the inhibitor's group is in square brackets", "note": "By r²SCAN+rVV10 at 400 °C its product mostly falls back, so its rate rests on the assumed further step, and would be higher if that is quicker.", "vibrations": "estimated", "over_its_transition_state_from_the_bound_molecule": {"log10_prefactor_per_second_at_400_C": 13.2, "log10_rate_constant_per_second": {"r²SCAN+rVV10": [-8.3, -3.5, -0.4], "rev-vdW-DF2": [-9.0, -4.1, -0.9], "optB88-vdW": [-8.8, -3.9, -0.8], "HSE06-D3(BJ)": [-9.8, -4.7, -1.4], "spread": [1.5, 1.2, 1.0]}}, "log10_rate_per_site_per_second_if_it_were_the_only_reaction": {"r²SCAN+rVV10": [-13.5, -12.8, -13.1], "rev-vdW-DF2": [-16.2, -15.0, -14.8], "optB88-vdW": [-14.0, -13.3, -13.5], "HSE06-D3(BJ)": [-15.0, -13.0, -13.2], "spread": [2.7, 2.2, 1.7]}}]}, "notes_on_the_results": {"doubts": ["D3's coefficients for Mo switch near these structures, by a step of about 0.12 eV for each such atom, so HSE06-D3(BJ)'s values are less sure."]}}, "on_the_layer_with_one_molecule_missing": {"doubts": ["Some of these results are doubtful; see the notes after them."], "the_layer_alone": {"room_above_the_roomiest_site_Å": 3.6, "gap_eV": {"r²SCAN+rVV10": 2.24, "HSE06-D3(BJ)": 3.23}, "band_edges_from_the_vacuum_eV": {"r²SCAN+rVV10": {"highest_filled": -4.86, "lowest_empty": -2.61}, "HSE06-D3(BJ)": {"highest_filled": -5.49, "lowest_empty": -2.27}}, "dipole_e_Å": 0.54}, "binding": {"value": {"quantity": "adsorption energy of the whole precursor, which is negative where it binds", "eV": {"r²SCAN+rVV10": -0.46, "HSE06-D3(BJ)": -0.57, "optB88-vdW": -0.58, "rev-vdW-DF2": -0.4}, "agreement": "The slab's 4 methods with dispersion agree on the sign, and span 0.18 eV, or 39% of r²SCAN+rVV10's value."}, "held_by": "hydrogen bonding of its O to the face's H", "shortest_distances_Å": {"its O to the face's H": 1.8}, "height_of_its_Mo_above_the_undisturbed_layer's_highest_heavy_atom_Å": -0.8, "bader_charge_of_the_bound_molecule_e": -0.09}, "reactions": [{"sort": "exchange of its Cl with the face's O–H", "equation": "O–H* + MoO₂Cl₂ → O–MoO₂Cl* + HCl"}, {"sort": "addition of the face's O–H to its oxo ligand", "equation": "O–H* + MoO₂Cl₂ → O–MoOCl₂(OH)*"}, {"sort": "an attack across the Si–O bond that anchors the inhibitor", "equation": "O–[C₄H₁₂NSi]* + MoO₂Cl₂ → O–MoO₂Cl* + [C₄H₁₂NSi]Cl"}], "rates": {"celsius": [250, 400, 550], "gas_pressure_Pa": 10, "log10_collisions_with_a_site_per_second": [4.2, 4.2, 4.1], "the_whole_molecule": {"vibrations": "estimated", "entropy_of_adsorption_J_per_mol_K_at_400_C_and_1_bar": -163, "desorption": {"log10_rate_constant_per_second": {"r²SCAN+rVV10": ["at once", "at once", "at once"], "rev-vdW-DF2": ["at once", "at once", "at once"], "optB88-vdW": [12.2, "at once", "at once"], "HSE06-D3(BJ)": [12.3, "at once", "at once"]}}, "log10_share_of_sites_taken_if_it_did_not_react": {"r²SCAN+rVV10": [-9.1, -9.9, -10.3], "rev-vdW-DF2": [-9.7, -10.4, -10.7], "optB88-vdW": [-8.0, -9.0, -9.7], "HSE06-D3(BJ)": [-8.1, -9.1, -9.7], "spread": [1.7, 1.4, 1.0]}}, "reactions": [{"equation": "O–H* + MoO₂Cl₂ → O–MoO₂Cl* + HCl"}, {"equation": "O–H* + MoO₂Cl₂ → O–MoOCl₂(OH)*"}, {"equation": "O–[C₄H₁₂NSi]* + MoO₂Cl₂ → O–MoO₂Cl* + [C₄H₁₂NSi]Cl, where the inhibitor's group is in square brackets", "vibrations": "estimated", "over_its_transition_state_from_the_bound_molecule": {"log10_prefactor_per_second_at_400_C": 11.8, "log10_rate_constant_per_second": {"r²SCAN+rVV10": [-0.9, 1.9, 3.7], "rev-vdW-DF2": [-2.4, 0.8, 2.8], "optB88-vdW": [-2.1, 1.0, 3.0], "HSE06-D3(BJ)": [-2.2, 0.9, 2.9], "spread": [1.5, 1.1, 0.9]}}, "log10_rate_per_site_per_second_if_it_were_the_only_reaction": {"r²SCAN+rVV10": [-10.0, -8.0, -6.6], "rev-vdW-DF2": [-12.1, -9.6, -7.9], "optB88-vdW": [-10.1, -8.1, -6.7], "HSE06-D3(BJ)": [-10.3, -8.2, -6.8], "spread": [2.1, 1.6, 1.3]}}]}, "notes_on_the_results": {"doubts": ["D3's coefficients for Mo switch near these structures, by a step of about 0.10 eV for each such atom, so HSE06-D3(BJ)'s values are less sure."]}}, "run_times": ["annealing of the layer with the learned potential PET-MAD and D3(BJ), 2 runs (153 to 170 atoms): 742 to 758 s each on 16 vCPUs (AMD EPYC).", "search for the precursor's poses on the layer with the learned potential PET-MAD and D3(BJ), 2 runs (158 to 175 atoms): 739 to 983 s each on 16 vCPUs (AMD EPYC, Intel Xeon).", "search for the precursor's reaction in the layer with the learned potential PET-MAD and D3(BJ), 6 runs (158 to 175 atoms): 3,576 to 5,332 s each on 16 vCPUs (AMD EPYC, Intel Xeon).", "r²SCAN+rVV10 relaxation of a molecule in the DFT code, with the learned potential PET-MAD choosing the steps, 3 runs (2 to 19 atoms): 15 to 58 s each on 8 vCPUs (AMD EPYC).", "r²SCAN+rVV10 single point of a molecule in the DFT code, with a search for lower electronic states, 3 runs (2 to 19 atoms): 16 to 43 s each on 8 vCPUs (AMD EPYC).", "r²SCAN+rVV10 relaxation, with the learned potential PET-MAD choosing the steps, 27 runs (139 to 175 atoms): 41 to 309 s each on 16 vCPUs (AMD EPYC, Intel Xeon).", "anneals by molecular dynamics, and relaxations with a learned potential, and not DFT, 12 runs (158 to 175 atoms): 123 to 197 s each on one shared H100.", "r²SCAN+rVV10 single point, with a search for lower electronic states, 20 runs (139 to 175 atoms): 125 to 763 s each on 16 vCPUs (AMD EPYC, Intel Xeon).", "r²SCAN+rVV10 search for a saddle in the DFT code, with the learned potential PET-MAD choosing the steps, 9 runs (158 to 175 atoms): 122 to 400 s each on 16 vCPUs (AMD EPYC, Intel Xeon).", "rev-vdW-DF2 single point, with a search for lower electronic states, 2 runs (153 to 170 atoms): 61 to 80 s each on 16 vCPUs (AMD EPYC).", "optB88-vdW single point, with a search for lower electronic states, 2 runs (153 to 170 atoms): 70 to 85 s each on 16 vCPUs (AMD EPYC).", "HSE06-D3(BJ) single point, with a search for lower electronic states, 2 runs (153 to 170 atoms): 19 to 20 s each on one H200.", "rev-vdW-DF2 single point of a molecule in the DFT code, with a search for lower electronic states, 3 runs (2 to 19 atoms): 15 to 29 s each on 8 vCPUs (AMD EPYC).", "optB88-vdW single point of a molecule in the DFT code, with a search for lower electronic states, 3 runs (2 to 19 atoms): 11 to 30 s each on 8 vCPUs (AMD EPYC).", "HSE06-D3(BJ) single point of a molecule in the DFT code, with a search for lower electronic states, 2 runs (2 to 5 atoms): 14 to 23 s each on 8 vCPUs (AMD EPYC).", "rev-vdW-DF2 single points on 8 structures in the DFT code, with a search for lower electronic states (175 atoms): 2,242 s on 16 vCPUs (Intel Xeon).", "optB88-vdW single points on 8 structures in the DFT code, with a search for lower electronic states (175 atoms): 725 s on 16 vCPUs (AMD EPYC).", "HSE06-D3(BJ) single points on 8 structures in the DFT code, with a search for lower electronic states (175 atoms): 167 s on one H200.", "r²SCAN+rVV10 force constants by finite differences in the DFT code, 4 runs (153 to 175 atoms): 358 to 903 s each on 16 vCPUs (AMD EPYC).", "r²SCAN+rVV10 force constants by finite differences in the DFT code (5 atoms): 143 s on 8 vCPUs (AMD EPYC).", "HSE06-D3(BJ) single point of a molecule in the DFT code, with a search for lower electronic states (19 atoms): 10 s on one H200.", "rev-vdW-DF2 single points on 9 structures in the DFT code, with a search for lower electronic states (158 atoms): 1,223 s on 16 vCPUs (AMD EPYC).", "optB88-vdW single points on 9 structures in the DFT code, with a search for lower electronic states (158 atoms): 1,161 s on 16 vCPUs (AMD EPYC).", "HSE06-D3(BJ) single points on 9 structures in the DFT code, with a search for lower electronic states (158 atoms): 178 s on one H200."]}